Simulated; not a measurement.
{"formula": "NaCN2H", "space_group": "Pbcm", "property": "phonon spectrum", "method": {"name": "harmonic phonons by finite displacements in r²SCAN", "program": "The DFT code for the forces and phonopy 4.13 for the interpolation, with our own scripts for the force constants and sums", "known_error": "In our tests of r²SCAN on insulators without moments, the highest optical frequency at Γ, without any longitudinal shift, was typically 1.3% from the measured one (91 crystals) and the entropy at 298 K 1.2% (62), with nine in ten within about 6 and 4%, but one soft polar mode was 30% too low."}, "notes": ["The force constants are from frozen waves at 9 distinct wavevectors, on a superlattice that is at least 13 Å across.", "The LO–TO splitting is from Born charges and ε∞ found by perturbation theory with r²SCAN.", "The optical frequencies at Γ are without the shift of the longitudinal modes.", "The sums over the modes are given whether or not the crystal survives to each temperature, and leave out anharmonicity and thermal expansion.", "An instability between the calculated wavevectors could be missed, as could a weak one to a uniform strain.", "The Debye temperature is that of a Debye spectrum with the same mean frequency, and can lie far from the usual one, which rests on the sound waves.", "The dispersion's lines are in the reciprocal axes of the conventional cell, and run from Γ up to the wave that doubles the primitive cell. A point with * is interpolated, which is least sure for the lowest branches, and can make a real mode imaginary. At ζ = 0 the longitudinal modes have their shift for that direction.", "Wavevectors q are in the reciprocal axes of the conventional cell.", "The remaining notes are on the crystal's structure and ground state.", "The gap in r²SCAN is typically 20 to 30% too narrow, by our tests."], "values": {"has_imaginary_modes": false, "highest_frequency_cm-1": 3468, "optical_frequencies_at_gamma_cm-1": [64, 74, 87, 110, 114, 116, 123, 127, 131, 149, 149, 161, 165, 168, 172, 178, 192, 197, 202, 204, 206, 211, 212, 212, 216, 227, 241, 257, 258, 382, 384, 412, 430, 599, 602, 603, 607, 631, 631, 632, 632, 1122, 1127, 1144, 1153, 1239, 1241, 1242, 1245, 2151, 2165, 2170, 2241, 3458, 3458, 3458, 3459], "highest_longitudinal_frequency_at_gamma_cm-1": 3467, "frequencies_at_zone_boundary_cm-1": {"q = (0, 1/2, 0)": [41, 41, 45, 45, 97, 97, 108, 108, 122, 122, 131, 131, 151, 151, 162, 162, 163, 163, 189, 189, 192, 192, 205, 205, 209, 209, 216, 216, 253, 253, 275, 275, 383, 383, 422, 422, 602, 602, 607, 607, 631, 631, 632, 632, 1134, 1134, 1158, 1158, 1240, 1240, 1247, 1247, 2159, 2159, 2241, 2241, 3458, 3458, 3459, 3459], "q = (0, 0, 1/2)": [67, 67, 69, 69, 96, 96, 113, 113, 122, 122, 123, 123, 138, 138, 168, 168, 168, 168, 188, 188, 199, 199, 200, 200, 205, 205, 217, 217, 241, 241, 260, 260, 419, 419, 456, 456, 601, 601, 605, 605, 631, 631, 633, 633, 1125, 1125, 1149, 1149, 1242, 1242, 1242, 1242, 2160, 2160, 2196, 2196, 3458, 3458, 3459, 3459], "q = (0, 1/2, 1/2)": [78, 78, 78, 78, 91, 91, 91, 91, 136, 136, 136, 136, 153, 153, 153, 153, 178, 178, 178, 178, 191, 191, 191, 191, 218, 218, 218, 218, 248, 248, 248, 248, 433, 433, 433, 433, 604, 604, 604, 604, 632, 632, 632, 632, 1141, 1141, 1141, 1141, 1242, 1242, 1242, 1242, 2183, 2183, 2183, 2183, 3458, 3458, 3458, 3458], "q = (1/2, 0, 1/2)": [96, 96, 112, 112, 128, 128, 131, 131, 140, 140, 151, 151, 164, 164, 179, 179, 182, 182, 196, 196, 211, 211, 215, 215, 217, 217, 221, 221, 255, 255, 256, 256, 458, 458, 472, 472, 576, 576, 585, 585, 638, 638, 639, 639, 1130, 1130, 1134, 1134, 1239, 1239, 1240, 1240, 2151, 2151, 2153, 2153, 3466, 3466, 3467, 3467], "q = (1/2, 0, 0)": [100, 104, 106, 112, 127, 128, 129, 130, 137, 143, 145, 149, 161, 161, 169, 176, 176, 195, 196, 198, 203, 206, 211, 212, 217, 218, 236, 245, 250, 257, 260, 261, 430, 432, 457, 480, 576, 576, 580, 591, 630, 632, 647, 648, 1129, 1130, 1130, 1138, 1239, 1240, 1240, 1242, 2143, 2148, 2158, 2160, 3465, 3467, 3467, 3467], "q = (1/2, 1/2, 0)": [106, 106, 110, 110, 123, 123, 128, 128, 137, 137, 156, 156, 161, 161, 184, 184, 186, 186, 189, 189, 202, 202, 212, 212, 213, 213, 238, 238, 256, 256, 262, 262, 430, 430, 470, 470, 578, 578, 583, 583, 631, 631, 647, 647, 1129, 1129, 1135, 1135, 1240, 1240, 1240, 1240, 2148, 2148, 2157, 2157, 3466, 3466, 3467, 3467], "q = (1/2, 1/2, 1/2)": [109, 109, 109, 109, 124, 124, 124, 124, 153, 153, 153, 153, 168, 168, 168, 168, 195, 195, 195, 195, 204, 204, 204, 204, 223, 223, 223, 223, 255, 255, 255, 255, 465, 465, 465, 465, 580, 580, 580, 580, 638, 638, 638, 638, 1132, 1132, 1132, 1132, 1240, 1240, 1240, 1240, 2152, 2152, 2152, 2152, 3467, 3467, 3467, 3467]}, "dispersion_cm-1": {"(ζ, 0, 0)": {"ζ = 0": [0, 0, 0, 64, 74, 87, 110, 114, 116, 123, 127, 131, 149, 149, 161, 165, 168, 178, 187, 193, 197, 202, 204, 206, 212, 212, 216, 227, 241, 257, 258, 263, 382, 384, 412, 430, 599, 603, 607, 610, 631, 631, 632, 632, 1122, 1127, 1144, 1153, 1239, 1241, 1242, 1245, 2151, 2165, 2170, 2245, 3458, 3458, 3458, 3467], "ζ = 1/4*": [65, 66, 95, 100, 104, 111, 114, 119, 134, 134, 136, 138, 147, 167, 171, 183, 187, 187, 191, 194, 197, 205, 206, 211, 215, 215, 217, 226, 241, 247, 254, 263, 407, 411, 435, 456, 588, 590, 591, 599, 629, 630, 640, 640, 1126, 1127, 1134, 1143, 1237, 1240, 1242, 1243, 2148, 2151, 2162, 2208, 3462, 3462, 3463, 3468], "ζ = 1/2": [100, 104, 106, 112, 127, 128, 129, 130, 137, 143, 145, 149, 161, 161, 169, 176, 176, 195, 196, 198, 203, 206, 211, 212, 217, 218, 236, 245, 250, 257, 260, 261, 430, 432, 457, 480, 576, 576, 580, 591, 630, 632, 647, 648, 1129, 1130, 1130, 1138, 1239, 1240, 1240, 1242, 2143, 2148, 2158, 2160, 3465, 3467, 3467, 3467]}, "(0, ζ, 0)": {"ζ = 0": [0, 0, 0, 64, 74, 87, 110, 114, 116, 123, 127, 132, 149, 149, 161, 168, 172, 178, 178, 192, 197, 202, 204, 206, 211, 212, 212, 216, 241, 257, 258, 291, 382, 384, 412, 430, 602, 603, 606, 607, 631, 631, 632, 632, 1122, 1144, 1153, 1160, 1239, 1241, 1245, 1248, 2151, 2165, 2240, 2241, 3458, 3458, 3459, 3459], "ζ = 1/4*": [21, 23, 54, 58, 69, 89, 108, 115, 117, 124, 131, 138, 150, 153, 158, 159, 168, 174, 183, 189, 191, 199, 207, 208, 209, 209, 212, 217, 250, 255, 260, 287, 382, 383, 415, 428, 602, 603, 606, 607, 631, 631, 632, 632, 1126, 1141, 1155, 1160, 1239, 1241, 1246, 1248, 2153, 2163, 2241, 2241, 3458, 3458, 3459, 3459], "ζ = 1/2": [41, 41, 45, 45, 97, 97, 108, 108, 122, 122, 131, 131, 151, 151, 162, 162, 163, 163, 189, 189, 192, 192, 205, 205, 209, 209, 216, 216, 253, 253, 275, 275, 383, 383, 422, 422, 602, 602, 607, 607, 631, 631, 632, 632, 1134, 1134, 1158, 1158, 1240, 1240, 1247, 1247, 2159, 2159, 2241, 2241, 3458, 3458, 3459, 3459]}, "(0, 0, ζ)": {"ζ = 0": [0, 0, 0, 64, 74, 87, 110, 116, 121, 123, 127, 131, 149, 149, 161, 165, 168, 172, 178, 192, 202, 204, 206, 208, 211, 212, 216, 227, 241, 257, 258, 258, 384, 412, 430, 479, 599, 602, 603, 607, 631, 632, 632, 635, 1122, 1127, 1144, 1153, 1239, 1241, 1242, 1245, 2151, 2165, 2170, 2241, 3458, 3458, 3458, 3459], "ζ = 1/4*": [35, 35, 65, 81, 83, 97, 99, 99, 114, 118, 133, 138, 149, 155, 157, 159, 171, 173, 181, 193, 198, 199, 203, 205, 207, 213, 223, 227, 227, 251, 259, 259, 401, 417, 438, 473, 599, 602, 602, 607, 631, 632, 632, 634, 1123, 1126, 1146, 1152, 1239, 1241, 1242, 1244, 2154, 2167, 2173, 2226, 3458, 3458, 3458, 3459], "ζ = 1/2": [67, 67, 69, 69, 96, 96, 113, 113, 122, 122, 123, 123, 138, 138, 168, 168, 168, 168, 188, 188, 199, 199, 200, 200, 205, 205, 217, 217, 241, 241, 260, 260, 419, 419, 456, 456, 601, 601, 605, 605, 631, 631, 633, 633, 1125, 1125, 1149, 1149, 1242, 1242, 1242, 1242, 2160, 2160, 2196, 2196, 3458, 3458, 3459, 3459]}}, "density_of_states": {"bin_width_cm-1": 200, "percent_of_modes": [35, 19, 11, 8, 0, 7, 7, 0, 0, 0, 6, 1, 0, 0, 0, 0, 0, 7]}, "mean_frequency_cm-1": 735, "mean_frequency_by_element_cm-1": {"Na": 174, "C": 849, "N": 545, "H": 1565}, "debye_temperature_of_the_mean_frequency_K": 1411, "widest_gap_cm-1": 1213, "branch_groups": [{"branches": 32, "range_cm-1": [0, 291], "kinetic_energy_percent": {"N": 49, "Na": 37, "C": 11}}, {"branches": 4, "range_cm-1": [382, 481], "kinetic_energy_percent": {"H": 83, "N": 11}}, {"branches": 4, "range_cm-1": [576, 610], "kinetic_energy_percent": {"C": 58, "N": 26, "H": 16}}, {"branches": 4, "range_cm-1": [629, 648], "kinetic_energy_percent": {"C": 65, "N": 27}}, {"branches": 4, "range_cm-1": [1122, 1160], "kinetic_energy_percent": {"H": 76, "N": 13, "C": 10}}, {"branches": 4, "range_cm-1": [1237, 1248], "kinetic_energy_percent": {"N": 95}}, {"branches": 4, "range_cm-1": [2143, 2245], "kinetic_energy_percent": {"C": 68, "N": 31}}, {"branches": 4, "range_cm-1": [3458, 3468], "kinetic_energy_percent": {"H": 93}}], "zero_point_energy_meV_per_atom": 136.8, "vibrational_free_energy_meV_per_atom": {"50 K": 137, "100 K": 135, "200 K": 125, "298 K": 109, "600 K": 30, "1000 K": -122}, "vibrational_entropy_J_per_K_mol_atoms": {"50 K": 1.3, "100 K": 5.3, "200 K": 12.8, "298 K": 18.6, "600 K": 31.0, "1000 K": 41.5}, "isochoric_heat_capacity_J_per_K_mol_atoms": {"50 K": 3.2, "100 K": 8.4, "200 K": 13.3, "298 K": 15.7, "600 K": 19.4, "1000 K": 21.6}, "isochoric_specific_heat_at_298_K_J_per_g_K": 1.23, "mean_on_site_force_constant_N_per_m": {"Na": 47, "C": 915, "N": 580, "H": 248}, "rms_displacement_along_one_axis_at_298_K_Å": {"Na": 0.135, "C": 0.12, "N": 0.139, "H": 0.223}, "rms_displacement_along_one_axis_at_0_K_Å": {"Na": 0.07, "C": 0.066, "N": 0.075, "H": 0.161}, "rms_displacement_by_axis_at_298_K_Å": {"Na": {"a": 0.142, "b": 0.137, "c": 0.126}, "C": {"a": 0.123, "b": 0.11, "c": 0.126}, "N": {"a": 0.147, "b": 0.113, "c": 0.154}, "H": {"a": 0.178, "b": 0.18, "c": 0.291}}}, "structure": {"cell": {"a": 3.461, "b": 10.395, "c": 6.424}, "sites": [["Na", "4c", 0.2326, 0.25, 0], ["C", "4d", 0.1964, 0.5494, 0.25], ["N", "4d", 0.119, 0.4299, 0.25], ["N", "4d", 0.2946, 0.6593, 0.25], ["H", "4d", 0.1712, 0.9133, 0.25]], "relaxed_in": "r²SCAN", "starting_structure": "a measured one from the Crystallography Open Database"}, "ground_state": {"method": "r²SCAN", "program": "dft", "energy_above_hull_meV_per_atom": 41, "magnetic_order": "none"}, "notes_on_the_results": {"notes": ["The zone's boundary is listed only where a wave doubles the cell. The softest mode there has 45% of its kinetic energy on N, 39% on Na and 14% on C, and moves the atoms mostly along c. H moves furthest."]}, "run_times": {"this_property": ["r²SCAN single point, 21 runs (20 atoms, 48 k-points): 11 to 18 s each on 4 vCPUs (AMD EPYC), summing to 5.0 min.", "r²SCAN single point, 92 runs: from 7 s (40 atoms, 24 k-points) to 32 s (80 atoms, 12 k-points) on 16 vCPUs, summing to 19 min.", "r²SCAN DFPT permittivity and Born charges with their ground state (20 atoms, 48 k-points, further k-points of its own for the field's response): 19 s on 4 vCPUs (Intel Xeon 6975P-C).", "phonopy, phonon spectrum and thermal properties from given force constants (20 atoms): 4 s on 4 vCPUs (AMD EPYC).", "phonopy, phonon density of states from given force constants (20 atoms): 2 s on 4 vCPUs (AMD EPYC).", "phonopy, phonon dispersion from given force constants (20 atoms): 2 s on 4 vCPUs (AMD EPYC).", "Together these used 5.5 vCPU-hours."]}}